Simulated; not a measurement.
{"formula": "Th7Rh3", "space_group": "P6_3mc", "property": "relaxed structure and ground state", "method": {"name": "r²SCAN", "program": "VASP 6.6.1", "in_general": "The crystal is relaxed with density functional theory in VASP, a plane-wave PAW code, using r²SCAN, a meta-GGA functional, with spin. DFT starts from a learned potential's guess (PET-MAD or PET-OMat) where that lies near the starting structure, and from the starting structure too where the guess goes far. A few collinear magnetic orders are tried wherever a moment survives, and the relaxation keeps the starting symmetry unless such an order lowers it. All this is at 0 K, for perfectly ordered crystals, without zero-point energy, spin–orbit coupling, a Hubbard U or long-range dispersion forces. VASP gives the energies, forces and stresses, and our own optimiser moves the atoms and the cell, with the stress corrected for the finite cutoff."}, "notes": ["Thorium has no stable isotope, so this crystal is radioactive."], "structure": {"cell": {"a": 10.009, "c": 6.302}, "sites": [["Th", "2b", "1/3", "2/3", 0], ["Th", "6c", 0.1277, 0.8723, 0.1753], ["Th", "6c", 0.4574, 0.5426, 0.4723], ["Rh", "6c", 0.1855, 0.8145, 0.7274]], "relaxed_in": "r²SCAN", "starting_structure": "a measured one from the Crystallography Open Database", "before_relaxation": {"space_group": "P6_3mc", "cell": {"a": 10.028, "c": 6.293}, "sites": [["Th", "2b", "1/3", "2/3", 0], ["Th", "6c", 0.126, 0.874, 0.19], ["Th", "6c", 0.456, 0.544, 0.47], ["Rh", "6c", 0.185, 0.815, 0.75]]}}, "values": {"volume_Å3_per_atom": 27.34, "density_g_per_cm3": 11.74, "formation_energy_eV_per_atom": -0.608, "cohesive_energy_eV_per_atom": 6.38, "band_gap_eV": 0.0, "magnetic_order": "none"}, "measured": ["Measured at an unlisted temperature: a = 10.028 Å and c = 6.293 Å (Ferro and Rambaldi, Acta Crystallographica 14, 1094, 1961; COD 2310902). The relaxed volume is 0.2% smaller. In the measured cell, the relaxed fractional coordinates put every atom within 0.09 Å of its measured place."], "notes_on_the_results": {"notes": ["Relaxed Th₇Rh₃: space group P6_3mc, 20 atoms in the primitive cell, 27.34 Å³ per atom, 11.74 g/cm³", "Neighbours: Th1 has 3 Rh at 3.08 Å and 12 Th at 3.63 to 3.96 Å. Th2 has 4 Rh (2 at 2.87, 1 at 3.00 and 1 at 3.62 Å) and 11 Th at 3.63 to 3.85 Å. Th3 has 4 Rh (2 at 2.87 and 2 at 3.58 Å, the nearest two 101° apart) and 11 Th at 3.48 to 3.96 Å. Rh has 9 Th (6 at 2.87 to 3.08 and 3 at 3.58 to 3.62 Å).", "Formation energy: −0.608 eV per atom, from fcc Th (space group Fm-3m) and fcc Rh (space group Fm-3m).", "Cohesive energy: 6.38 eV per atom, from free atoms. The elements' own are Th 5.92, Rh 5.42. These all leave out spin–orbit coupling, which usually lowers a free atom's energy more than a bound one's, and so would probably lower the crystal's cohesive energy. Th's measured enthalpy of sublimation is 6.2 eV (the OECD NEA's Chemical Thermodynamics). The method's error in an element's own can carry over to a compound's.", "Magnetism: no moments. No lower state came from starting with parallel spins.", "Band gap (r²SCAN): none, so it is a metal. The density of states at the Fermi level, averaged over about 0.1 eV, is 1.08 per eV per atom."]}, "run_times": {"this_calculation": ["VASP, r²SCAN single point, 2 runs (20 atoms, light settings): 11 min (12 k-points, spin-polarised) and 15 min (80 k-points) on 4 vCPUs (AMD EPYC).", "VASP, r²SCAN single point, 2 runs (20 atoms): 7.3 min (112 k-points) and 8.4 min (80 k-points, spin-polarised, light settings) on 16 vCPUs (AMD EPYC).", "The learned potential PET-OMat, finite-difference Hessian to precondition DFT's relaxation, 2 runs (20 atoms): 10 to 13 s each on 4 vCPUs (AMD EPYC).", "VASP, r²SCAN relaxation, 2 runs (20 atoms, 4 steps): 16 min (45 k-points) and 21 min (112 k-points) on 16 vCPUs (AMD EPYC).", "VASP, r²SCAN single point with band energies (20 atoms, 112 k-points, bands at 52 k-points): 25 min on 16 vCPUs (AMD EPYC).", "Together these used 23 vCPU-hours."]}}